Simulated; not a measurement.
{"film": "CuAl", "face": "η₂-CuAl(001)", "precursor": "Cu(P(CH3)3)(acac)", "co_reactants": ["Al(CH3)3", "H2"], "abbreviations": {"Hacac": "acetylacetone (enol), C5H8O2", "acac": "acetylacetonate, C5H7O2"}, "about": "A calculated cycle of thermal atomic layer deposition (ALD), in growth on one face of the film itself, so it says nothing of nucleation on another material. Its values are calculated, and use a measurement only where they say so. The precursor and the process may never have been tried, and volatility wasn't calculated. * marks an adsorbed species, (g) a gas and (s) a solid. Formulas show which atoms are joined, and no multiple bonds.", "caveat": "In rev-vdW-DF2's tests of this slab with Cl, CO and an adatom, a finer k-mesh than the energies' moved an energy of adsorption by up to 0.02 eV (1.6%), a wider cell (where the site was the same) by 0.01 eV (1.1%), and more held layers by 0.05 eV (3.6%), where the percentages are of those energies' mean size. The film is taken to be this form of the crystal, though it may grow in another, or be amorphous.", "series": ["Thermal ALD on η₂-CuAl(001) with Al(CH3)3 and then H2, in which the metal's precursor changes", "Thermal ALD on η₂-CuAl(001) from Cu(P(CH3)3)(acac), in which the co-reactant changes", "Thermal ALD from Cu(P(CH3)3)(acac) and Al(CH3)3 and then H2, in which the film or its face changes"], "conditions": "Cu(P(CH3)3)(acac) at 10 Pa for 2 s, then Al(CH3)3 at 100 Pa for 10 s, then H2 at 100 Pa for 10 s, each followed by 5 s in vacuum. Single Al(CH3)3 units are in equilibrium with larger molecules, which are taken to land as such units with no barrier.", "method": {"slab": "The slab was cut from the crystal at rev-vdW-DF2's lattice (a = 12.064, b = 4.085, c = 6.914 Å), and is 11.3 Å thick, with its lowest 70% of atoms held and Al and Cu outermost. That cell is monoclinic, with β = 124.9°. In rev-vdW-DF2 it had the lowest surface energy of 43 endings of 6 low-index faces that aren't polar, each in its smallest cell, at chemical potentials midway between those of the film's equilibria with its two neighbouring solids.", "dft": "Plane-wave PAW DFT in our DFT code. Each adsorbed fragment and each step was calculated alone on a slab about 11 to 14 Å wide. Learned potentials proposed poses and paths, and rev-vdW-DF2 gave the structures and the adsorbates' harmonic vibrations. r²SCAN+rVV10, optB88-vdW and RPBE are single points on those. optB88-vdW is close kin to rev-vdW-DF2, so their agreement shows little. RPBE has no dispersion, and can leave a molecule unbound on those structures, which acts as a false barrier to its landing, so its kinetics means little for bulky precursors.", "network": "The steps were listed by rule: the loss of each ligand, the scissions of small fragments, chosen transfers of H and of ligands, and the ways to volatile products. A step outside that list may be faster. A metal complex or silane that any of our cycles doses is taken only in the pose in which it lands, even where a step makes it on the face. Some have a form that is lower by 0.2 to about 2 eV, so such a step can be far too slow. A larger ligand breaks down only by the one or two routes that a rough search with the learned potential PET-MAD found easiest, and takes H in one order. That choice matters: for one Ru precursor, adding other cycles' carbon fragments cut the growth 7 to 600 times, and the precursor's own deposition thousands of times. The co-reactant by itself runs on all this cycle's steps, which depend on the precursor's ligands, so its own deposit, and whether growth counts as self-limited, can differ greatly between cycles on one face.", "rates": "Harmonic transition-state theory, on the adsorbates' own modes less a saddle's lowest, with those under 50 cm⁻¹ raised to that, and ideal gases with their full entropy. There's no tunnelling, and equivalent paths count once. Diffusion and a molecule's landing in its adsorbed state are assumed to have no barrier. An atom joins or leaves a solid, with no barrier, as a bare adatom. On a flat face a lone one usually lies well above the solid, so the last ligand may leave more easily at a real step or island. A metal atom can also do so with one of the face's O, as at a kink, and in a further run with one halogen. Either can give etching, which may or may not be real. Where DFT's layers of a compound film's own elements, or of Al or Zn, gather into islands, atoms also pass straight between those and the solids, which can speed etching as well as growth, though a step's values are a lone adatom's. Other atoms first have to leave theirs.", "simulation": "Our own mean-field rate equations, with 15 sites a nm² and nothing fitted to measurements, ran from the clean face for up to 100 cycles. Residues can go on building up for thousands, so even a growth that isn't marked as still changing may later fall, or stop. By-products never return, one with a metal, Si or B but no C or H leaves no faster than its vapour pressure in that functional allows (where it isn't also a reactant, and the calculated solids and 100 Pa of O2 can make it up; RPBE's is often many powers of ten above the others', and can give false etching), and the face keeps its structure. In a cycle, residues stay on top and block the face, and a solid that their chemical potentials favour is only noted. The precursor was also run by itself, on the steps that all its cycles on this face share, and once more with its metal's carbides, nitrides, oxides and phosphides free to grow and one atomic layer of the film within reach. Any carbon of its own can also become graphite, with no barrier, in a third such run, and in no other. In those three its own O, and its N except on a nitride, are crowded as its other fragments are. No other solid has a surface of its own, so the model can miss the growth of an oxide that ends a real window. The cycles ended sooner only where they repeated exactly, or were very slow to integrate. Any others are marked as still changing if their deposit varied by over 5% plus 0.005 atoms a nm² in the last 30, unless they swing. A swing's mean can depend on the time steps. The metal and each calculated compound of the film's two elements can grow, with no barrier to nucleation or to mixing, though a bare metal atom reaches a compound only through its pure solid, and one atomic layer of the earlier film can react in each cycle, or in the whole of a reactant's run by itself. Many windows rest on that depth. Bare foreign adatoms that are under 1e-20 a site name no solid, unless the face also holds islands of them, or bare carbon chains.", "crowding": "A fragment's binding weakens as in DFT's layers of it, or of one with the same two or more atoms other than H, and steeply beyond the densest, which a small cell can make too sharp for a large ligand. Any other, and NH3, is raised by the layer's spreading pressure times its van der Waals footprint, and if it's volatile by at most its binding. Any attraction in DFT's layers is left out, unless single atoms gather into islands. A gas with a calculated vapour pressure counts as volatile above 1e-4 Pa, a sharp switch that can itself start or stop the growth. Only this cycle's own layers lend their curves, so another cycle on this face may crowd the same fragment differently. A molecule that may lie on top of the layer takes almost no room, so one that evaporates slowly can pile up past a layer. A metal complex's saddle is raised as its reactants are, and any other by the mean of its two sides. There are no hydrogen bonds between unlike species, so NH3 and H2O are hindered too much. In 5678 of our rev-vdW-DF2 calculations of a fragment or a saddle in a layer of another, made after this rule was chosen, the mean rise was 0.52 eV, and 0.80 eV by this rule, whose mean error was 0.50 eV (77% of the rises' mean size). 40% of those layers were of O, CO, Cl or F, and 75% on pure metals. A full layer can jam, since a step's products need their whole size in it, which can give a false lack of growth. Growth can be very sensitive to those sizes: making one residue 7% smaller cut one cycle's a hundredfold, and giving fragments that differ only in H their own sizes, in place of one, moved some onsets by over 200 K, in several functionals alike. The model also assumes that H crowds only H, that bare metal atoms crowd only each other, that a co-reactant's own O, N, halogen, Si, B, Al or Zn species crowd only each other (but for O beside a halide or oxide precursor), and that all the rest crowd each other. In DFT's layers those groups do crowd each other. The assumption stands in for a real layer's defects and for reactions on top of it, so the groups' amounts can add up to more than a real face holds. One further run has a single group. Where a layer was calculated in two cells, and its lone fragment binds more strongly in the wider one than in the narrower, that gain is left out, as is any smaller repulsion."}, "checks_against_measurements": ["This model missed our pass mark against published processes (70% of each outcome right, and temperatures within 50 K, better than guessing their median and 75% in order). So did an earlier version, whose cases guided its changes. It ran at its own doses, on flat faces, and is fitted to no case, but wasn't built blind to any. Growth counted, self-limited or not, at any temperature that the paper tried, unless one foreign solid stayed favoured. The figures are rev-vdW-DF2's. Its new cases are too few for a pass. Of 6 processes that grew the metal, it grew it in 3, but all of those are just old cases with one more dose. In 6 that grew an oxide or a nitride, it grew no metal, but nothing else either. For 7 precursors, its temperatures of decomposition were a mean 219 K from the published ones (42% of the absolute temperature; +162 K with its sign), or 120 K (23%; +40 K) if their carbon can become graphite, against 85 K for guessing their median. Many of the published ones are only upper bounds, and one is disputed. On the old cases, which are no test of the changes, it grew the metal in 19 of the 24 that did (RPBE in 4, and rev-vdW-DF2 in 2 if every adsorbate crowds every other), and wrongly in 3 of the 11 that didn't. It was off by 78 K (16%; +58 K) in 18 lowest reported temperatures of growth, against 47 K for guessing, and by 267 K (50%; +255 K) in 8 of decomposition, or 126 K (24%; +37 K) with graphite, against 86 K. Temperatures outside 50 to 650 °C count as those ends, and without graphite 9 of the 15 precursors didn't decompose below 650 °C. Most of the processes that grew the metal burn the ligands of Ru, Rh or Ir, and none confirms the model's growth from a chloride, or of a silicide or an aluminide.", "The model also missed our pass mark on published processes for Co, Cu, Ni, Pt, W and four nitrides, with no silicide or aluminide among them. They were listed beforehand, but the model was then changed after runs on closely related cycles, and a few weren't calculated. In rev-vdW-DF2 it grew the metal in 13 of 15 that did (7 if every adsorbate crowds every other, and 4 in RPBE), though two of those were only a Cu precursor's own decomposition. The count stayed at 13 until more of nitrogen's steps were added, which made it 14, but that came after these results had been seen, so the gain is no test. It grew the metal in just 2 of 12 more that had been set aside as poorer tests. It grew a conducting nitride in 2 of 10 that did, and only from 450 °C. Of 28 that gave an oxide, another nitride or nothing, it wrongly grew the conductor in 11 (4 with that crowding), and nothing in 14. With O₂ or O₃ as the only co-reactant, all 12 processes of Co, Cu, Ni and W really gave oxides, but it gave the metal in 7. It was off by a mean 122 K (23% of the absolute temperature; +89 K with its sign) in 11 lowest reported temperatures of growth, most of all on the nitrides, against 79 K for guessing their median. In 11 temperatures of decomposition, many only bounds and none on Cu or Ni, it was off by 264 K (51%; +264 K), or 135 K (26%; +84 K) with graphite, against 66 K. Those figures count as 650 °C the 2 that didn't grow below that, and the 7 that didn't decompose (1 with graphite).", "Against the tabulated enthalpies of 26 whole reactions of 12 precursors (halides, carbonyls and RuO₄), for each molecule of precursor, the mean absolute error was 1.57 eV (47% of the mean size) in rev-vdW-DF2, 1.59 (47%) in r²SCAN+rVV10, 1.94 (57%) in optB88-vdW and 1.76 (52%) in RPBE. Every one was too far uphill in every method, so the methods' spread doesn't show this error. VASP repeated three of them in all but RPBE, and was a further 0.05 to 0.36 eV uphill (2% to 13% of the error). In rev-vdW-DF2, 93 differences between them of over 0.3 eV (5.1 on average) were 15% off, and 95% had the right sign. So rev-vdW-DF2 missed our pass mark (0.5 eV and 15%). For 3 that burn two precursors' ligands, the mean absolute error was 5.53 eV (8.9% of the mean size) in rev-vdW-DF2, 4.46 (7.1%) in r²SCAN+rVV10, 5.67 (9.1%) in optB88-vdW and 4.88 (7.8%) in RPBE. So rev-vdW-DF2 missed our pass mark (the same).", "Against 15 barriers of small molecules on Ru, Rh, Ir and NiAl, derived from measurements (three are those of functionals that match molecular beams, one of them RPBE), the mean absolute error was 0.41 eV (46% of the mean size) in rev-vdW-DF2, 0.50 (55%) in r²SCAN+rVV10, 0.35 (39%) in optB88-vdW and 0.16 (18%) in RPBE. On average rev-vdW-DF2 put the 7 from the gas 0.56 eV (77%) too low, the 5 splittings on the surface 0.29 eV (31%) too low and the 3 recombinations 0.28 eV (22%) too high. In rev-vdW-DF2, 29 differences between them of over 0.2 eV (0.87 on average) were 58% off, and 86% had the right sign. So rev-vdW-DF2 missed our pass mark (0.2 eV and 25%, with differences under 50% off and 85% right in sign). RPBE met it. Trends between faces are barely tested. No measured case had a halogen, a precursor or a large ligand, or was on Mo or a silicide.", "Against 9 binding energies of H, O and small molecules on Ru, Rh and Ir, derived from measurements, the mean absolute error was 0.33 eV (29% of the mean size) in rev-vdW-DF2, 0.49 (43%) in r²SCAN+rVV10, 0.33 (29%) in optB88-vdW and 0.29 (25%) in RPBE. In rev-vdW-DF2, all of them were too strong. RPBE's error is mostly that of NH₃ and two alkanes, which it binds too weakly or not at all. In rev-vdW-DF2, 7 differences between them of over 0.2 eV (0.61 on average) were 25% off, and 100% had the right sign. So rev-vdW-DF2 missed our pass mark (0.2 eV and 25%, with differences under 50% off and 85% right in sign). Trends between faces are barely tested. No measured case had a halogen, a precursor or a large ligand, or was on Mo or a compound."], "this_network": {"fragments": 88, "steps": {"with a saddle": 118, "with no saddle on their lowest proposed path": 2, "with an estimated top": 2}, "layers": 16}, "how_steps_are_given": "Each functional's list is the reaction energy and the barrier (electronic, in eV), and log10 of the rate constant per second at 200, 300 and 400 °C. All are for the bare face, and count from reactants that lie apart, so crowding changes them. A rate is the constant times each reactant's coverage, and a landing's is for one site at its dose's pressure. The bonds and the prefactor are rev-vdW-DF2's, and the prefactor goes with the electronic barrier at 300 °C. The lists of fastest steps rank only scissions, chosen transfers and desorption, and not additions or most other reverse steps, which may be faster.", "cycle": {"simulation": "rev-vdW-DF2's at 350 °C", "outcome": "growth, with solid Al2O3 favoured; the co-reactant by itself, from the clean face, goes on depositing its own metal", "its last cycle's balance for each Cu atom, to two figures, without traces but with side reactions, which an endless supply of gas can make huge": "Cu(P(CH3)3)(acac)(g) + 1.9 Al(CH3)3(g) → 0.016 Cu9Al4(s) + 0.83 CuAl(s) + 0.99 Al(acac)(CH3)2(g) + P(CH3)3(g) + 3.8 CH3(g)", "route": "One closed route along that cycle's net flows, for one unit of CuAl. Others run beside it, so its net reaction needn't be the balance. On balance this route takes up no H2.", "net": {"reaction": "Cu(P(CH3)3)(acac)(g) + 2 Al(CH3)3(g) → CuAl(s) + Al(acac)(CH3)2(g) + P(CH3)3(g) + 4 CH3(g)", "electronic energy, and free energy at 200, 300 and 400 °C with each gas at 1 bar, in eV": {"rev-vdW-DF2": [4.39, 2.31, 1.95, 1.6], "r²SCAN+rVV10": [3.52, 1.44, 1.09, 0.73], "optB88-vdW": [4.37, 2.3, 1.94, 1.58], "RPBE": [4.26, 2.18, 1.82, 1.47]}, "agreement": "The functionals agree on the sign at 300 °C, where they differ by up to 0.86 eV, or 51% of its mean size.", "by_other_methods": {"about": "Enthalpy at 298 K, partly from measurement. The gases and the solid's free atoms are in each method, in Gaussians, with rev-vdW-DF2's vibrations. The atoms condense by their elements' measured enthalpies of sublimation (CRC Handbook, 2000), and a compound forms from its elements in rev-vdW-DF2. It has no spin–orbit coupling, whose lowering of a heavy atom would put deposition further downhill. No rate or simulation uses it. Against the tabulated enthalpies of 12 reductions of gaseous halides and oxides by H₂, the mean absolute error was 0.46 eV (20% of the mean size) in ωB97M-V, 0.55 (23%) in ωB97M(2) and 0.35 (15%) in CCSD(T). So ωB97M-V missed our pass mark (0.5 eV and 15%). On the 26 reactions by which the slabs' methods were checked, the mean absolute error was 0.72 eV (21% of the mean size) in ωB97M-V, 0.85 (25%) in ωB97M(2) and 0.32 (9.4%) in CCSD(T). On the 3 that burn ligands, the mean absolute error was 1.68 eV (2.7% of the mean size) in ωB97M-V, 1.68 (2.7%) in ωB97M(2) and 0.32 (2.1%) in CCSD(T) (on the 1 that gave a value). No scored case had Rh or Ir.", "enthalpy_at_25_°C_eV": {"CCSD(T)": 4.22, "ωB97M-V": 4.22, "ωB97M(2)": 4.59}}}, "doses": [{"dose": "Cu(P(CH3)3)(acac)", "sum": "13/5 CuAl(s) + Cu(P(CH3)3)(acac)(g) → 2/5 Cu9Al4(s) + Al(acac)* + P(CH3)3(g)", "steps": [{"step": "Cu(P(CH3)3)(acac)(g) → Cu(P(CH3)3)(acac)*", "rev-vdW-DF2": [-3.27, 0.0, 3.7, 3.7, 3.6], "r²SCAN+rVV10": [-3.6, 0.0, 3.7, 3.7, 3.6], "optB88-vdW": [-3.49, 0.0, 3.7, 3.7, 3.6], "RPBE": [-1.33, 0.0, 3.7, 3.7, 3.6]}, {"step": "Cu(P(CH3)3)(acac)* → Cu(P(CH3)3)* + acac*", "rev-vdW-DF2": [-0.61, 0.29, 9.2, 9.8, 10.2], "r²SCAN+rVV10": [-0.53, 0.43, 7.8, 8.6, 9.2], "optB88-vdW": [-0.61, 0.24, 9.7, 10.2, 10.6], "RPBE": [-0.96, 0.07, 11.5, 11.7, 11.8], "bonds_at_the_saddle": "Cu–O 3.00 Å", "log10_prefactor": 12.3}, {"step": "Cu(P(CH3)3)* → Cu* + P(CH3)3*", "rev-vdW-DF2": [0.34, 0.83, 3.8, 5.4, 6.4], "r²SCAN+rVV10": [0.5, 0.99, 2.1, 4.0, 5.2], "optB88-vdW": [0.28, 0.77, 4.4, 5.8, 6.8], "RPBE": [0.43, 0.99, 2.1, 3.9, 5.2], "bonds_at_the_saddle": "Cu–P 3.75 Å", "log10_prefactor": 12.6}, {"step": "P(CH3)3* → P(CH3)3(g)", "rev-vdW-DF2": [1.37, 1.37, 2.6, 5.0, 6.5], "r²SCAN+rVV10": [1.52, 1.52, 1.0, 3.6, 5.4], "optB88-vdW": [1.42, 1.42, 2.0, 4.5, 6.1], "RPBE": [0.62, 0.62, 10.6, 11.5, 12.1], "log10_prefactor": 17.0}, {"step": "Cu* → Cu(s)", "reaction_energy_eV": {"rev-vdW-DF2": -0.56, "r²SCAN+rVV10": -0.84, "optB88-vdW": -0.5, "RPBE": -0.47}}, {"step": "9/5 CuAl(s) → 1/5 Cu9Al4(s) + Al*", "times": "13/9", "reaction_energy_eV": {"rev-vdW-DF2": 0.4, "r²SCAN+rVV10": 0.63, "optB88-vdW": 0.31, "RPBE": 0.45}}, {"step": "Al* + acac* → Al(acac)*", "note": "Its top is the highest of several saddles.", "rev-vdW-DF2": [-0.51, 0.72, 4.9, 6.2, 7.2], "r²SCAN+rVV10": [-0.54, 0.8, 4.0, 5.5, 6.5], "optB88-vdW": [-0.51, 0.75, 4.5, 5.9, 6.9], "RPBE": [0.03, 0.57, 6.5, 7.5, 8.3], "bonds_at_the_saddle": "Al–O 1.79 Å", "log10_prefactor": 12.5}, {"step": "9/4 Cu(s) + Al* → 1/4 Cu9Al4(s)", "times": "4/9", "reaction_energy_eV": {"rev-vdW-DF2": -0.84, "r²SCAN+rVV10": -1.13, "optB88-vdW": -0.69, "RPBE": -0.91}}]}, {"dose": "Al(CH3)3", "sum": "2/5 Cu9Al4(s) + Al(acac)* + 2 Al(CH3)3(g) → 18/5 CuAl(s) + Al(acac)(CH3)2(g) + 4 CH3(g)", "steps": [{"step": "Al(CH3)3(g) → Al(CH3)3*", "times": "2", "rev-vdW-DF2": [-1.25, 0.0, 5.0, 4.9, 4.9], "r²SCAN+rVV10": [-1.51, 0.0, 5.0, 4.9, 4.9], "optB88-vdW": [-1.26, 0.0, 5.0, 4.9, 4.9], "RPBE": [-0.37, 0.0, 2.8, 2.4, 2.1]}, {"step": "Al(CH3)3* → Al(CH3)2* + CH3*", "times": "2", "rev-vdW-DF2": [-0.28, 0.05, 12.3, 12.4, 12.4], "r²SCAN+rVV10": [-0.12, 0.11, 11.6, 11.9, 12.0], "optB88-vdW": [-0.32, 0.03, 12.5, 12.6, 12.6], "RPBE": [-0.28, 0.04, 12.4, 12.5, 12.6], "bonds_at_the_saddle": "Al–C 2.78 Å", "log10_prefactor": 12.8}, {"step": "Al(CH3)2* → Al(CH3)* + CH3*", "times": "2", "rev-vdW-DF2": [-0.18, 0.36, 9.6, 10.2, 10.7], "r²SCAN+rVV10": [0.06, 0.47, 8.4, 9.3, 9.9], "optB88-vdW": [-0.29, 0.32, 10.1, 10.7, 11.1], "RPBE": [-0.4, 0.3, 10.3, 10.8, 11.3], "bonds_at_the_saddle": "Al–C 3.56 Å", "log10_prefactor": 13.5}, {"step": "Al(CH3)* → Al* + CH3*", "times": "2", "rev-vdW-DF2": [-0.15, 0.39, 7.7, 8.5, 9.0], "r²SCAN+rVV10": [-0.12, 0.43, 7.3, 8.1, 8.7], "optB88-vdW": [-0.17, 0.39, 7.8, 8.5, 9.0], "RPBE": [0.01, 0.63, 5.2, 6.3, 7.1], "bonds_at_the_saddle": "Al–C 3.16 Å", "log10_prefactor": 11.9}, {"step": "Al(acac)* + CH3* → Al(acac)(CH3)*", "rev-vdW-DF2": [-0.61, 1.14, 1.2, 3.4, 4.9], "r²SCAN+rVV10": [-0.82, 1.02, 2.6, 4.5, 5.8], "optB88-vdW": [-0.6, 1.24, 0.2, 2.6, 4.2], "RPBE": [-0.71, 0.7, 5.9, 7.2, 8.2], "bonds_at_the_saddle": "Al–C 2.72 Å", "log10_prefactor": 13.4}, {"step": "Al(acac)(CH3)* + CH3* → Al(acac)(CH3)2*", "rev-vdW-DF2": [0.51, 0.87, 2.4, 4.0, 5.1], "r²SCAN+rVV10": [0.46, 0.82, 2.9, 4.4, 5.5], "optB88-vdW": [0.53, 0.89, 2.2, 3.8, 5.0], "RPBE": [0.68, 1.07, 0.3, 2.3, 3.6], "bonds_at_the_saddle": "Al–C 2.07 Å", "log10_prefactor": 11.6}, {"step": "Al(acac)(CH3)2* → Al(acac)(CH3)2(g)", "rev-vdW-DF2": [2.21, 2.21, -2.8, 1.2, 4.1], "r²SCAN+rVV10": [2.38, 2.38, -4.7, -0.3, 2.7], "optB88-vdW": [2.42, 2.42, -5.1, -0.7, 2.4], "RPBE": [0.32, 0.32, 13.0, 13.1, 13.1], "log10_prefactor": 20.7}, {"step": "1/5 Cu9Al4(s) + Al* → 9/5 CuAl(s)", "times": "2", "reaction_energy_eV": {"rev-vdW-DF2": -0.4, "r²SCAN+rVV10": -0.63, "optB88-vdW": -0.31, "RPBE": -0.45}}, {"step": "CH3* → CH3(g)", "times": "4", "rev-vdW-DF2": [2.46, 2.46, -9.4, -5.0, -2.0], "r²SCAN+rVV10": [2.31, 2.31, -7.8, -3.7, -0.9], "optB88-vdW": [2.5, 2.5, -9.7, -5.3, -2.2], "RPBE": [2.09, 2.09, -5.4, -1.8, 0.8], "log10_prefactor": 16.6}]}]}, "competing_reactions": {"fastest_steps_of_each_reactant_and_ligand": {"Cu(P(CH3)3)(acac)*": [{"step": "Cu(P(CH3)3)(acac)* → Cu(P(CH3)3)* + acac*", "values": "as above"}, {"step": "Cu(P(CH3)3)(acac)* → Cu(CH3C(O)CHC(CH2)O)(P(CH3)3)* + H*", "rev-vdW-DF2": [-0.7, 0.63, 6.4, 7.3, 8.0], "r²SCAN+rVV10": [-0.66, 0.73, 5.3, 6.4, 7.2], "optB88-vdW": [-0.79, 0.57, 7.0, 7.8, 8.4], "RPBE": [-0.48, 0.76, 5.0, 6.2, 7.0], "bonds_at_the_saddle": "C–H 1.60 Å", "log10_prefactor": 12.8}, {"step": "Cu(P(CH3)3)(acac)* → Cu(acac)* + P(CH3)3*", "rev-vdW-DF2": [-0.35, 0.76, 4.5, 5.9, 6.9], "r²SCAN+rVV10": [-0.25, 0.8, 4.2, 5.6, 6.6], "optB88-vdW": [-0.4, 0.76, 4.6, 6.0, 6.9], "RPBE": [-0.18, 0.85, 3.6, 5.2, 6.2], "bonds_at_the_saddle": "Cu–P 3.60 Å", "log10_prefactor": 12.6}, {"step": "Cu(P(CH3)3)(acac)* → Cu(P(CH3)3)(acac)(g)", "rev-vdW-DF2": [3.27, 3.27, -15.6, -9.6, -5.5], "r²SCAN+rVV10": [3.6, 3.6, -19.1, -12.6, -8.0], "optB88-vdW": [3.49, 3.49, -17.9, -11.5, -7.1], "RPBE": [1.33, 1.33, 5.1, 7.4, 9.1], "log10_prefactor": 19.1}], "Al(CH3)3*": [{"step": "Al(CH3)3* → Al(CH3)2* + CH3*", "values": "as above"}, {"step": "Al(CH3)3* → Al(CH3)3(g)", "rev-vdW-DF2": [1.25, 1.25, 5.7, 7.9, 9.4], "r²SCAN+rVV10": [1.51, 1.51, 2.9, 5.6, 7.4], "optB88-vdW": [1.26, 1.26, 5.6, 7.8, 9.3], "RPBE": [0.37, 0.37, 13.0, 13.1, 13.1], "log10_prefactor": 18.9}], "H2*": [{"step": "H2* → H2(g)", "rev-vdW-DF2": [0.05, 0.05, 12.0, 12.0, 11.9], "r²SCAN+rVV10": [0.05, 0.05, 12.1, 12.0, 11.9], "optB88-vdW": [0.06, 0.06, 11.9, 11.9, 11.8], "RPBE": [-0.01, 0.0, 12.7, 12.5, 12.4], "log10_prefactor": 12.4}, {"step": "H2* → 2 H*", "rev-vdW-DF2": [-0.36, 0.49, 6.2, 6.9, 7.3], "r²SCAN+rVV10": [-0.34, 0.64, 4.6, 5.6, 6.2], "optB88-vdW": [-0.46, 0.47, 6.5, 7.1, 7.5], "RPBE": [-0.26, 0.63, 4.7, 5.7, 6.3], "bonds_at_the_saddle": "H–H 0.97 Å", "log10_prefactor": 11.2}], "acac*": [{"step": "acac* → CH3CCHC(CH3)O* + O*", "rev-vdW-DF2": [-0.55, 0.29, 8.9, 9.3, 9.7], "r²SCAN+rVV10": [-0.32, 0.53, 6.4, 7.3, 7.9], "optB88-vdW": [-0.67, 0.15, 10.4, 10.6, 10.7], "RPBE": [-0.16, 0.64, 5.2, 6.2, 7.0], "bonds_at_the_saddle": "C–O 1.98 Å", "log10_prefactor": 11.9}, {"step": "acac* → CH3C(CH)O* + CH3CO*", "rev-vdW-DF2": [0.01, 0.48, 7.0, 7.8, 8.3], "r²SCAN+rVV10": [0.18, 0.67, 5.0, 6.1, 6.9], "optB88-vdW": [-0.09, 0.38, 8.1, 8.6, 9.1], "RPBE": [0.03, 0.72, 4.4, 5.7, 6.5], "bonds_at_the_saddle": "C–C 2.10 Å", "log10_prefactor": 12.0}, {"step": "acac* → CH3C(O)CHC(CH2)O* + H*", "rev-vdW-DF2": [-0.42, 0.75, 5.1, 6.1, 6.9], "r²SCAN+rVV10": [-0.36, 0.93, 3.2, 4.6, 5.6], "optB88-vdW": [-0.51, 0.71, 5.5, 6.5, 7.2], "RPBE": [-0.21, 1.14, 0.9, 2.7, 4.0], "bonds_at_the_saddle": "C–H 1.64 Å", "log10_prefactor": 12.8}], "P(CH3)3*": [{"step": "P(CH3)3* → P(CH3)3(g)", "values": "as above"}, {"step": "P(CH3)3* → P(CH3)2* + CH3*", "rev-vdW-DF2": [-0.59, 1.73, -4.1, -1.0, 1.2], "r²SCAN+rVV10": [-0.48, 1.98, -6.8, -3.2, -0.7], "optB88-vdW": [-0.68, 1.69, -3.8, -0.7, 1.4], "RPBE": [-0.58, 1.86, -5.6, -2.2, 0.2], "bonds_at_the_saddle": "C–P 2.41 Å", "log10_prefactor": 14.2}], "CH3*": [{"step": "CH3* → CH2* + H*", "rev-vdW-DF2": [0.47, 1.75, -4.9, -2.0, 0.1], "r²SCAN+rVV10": [0.65, 1.89, -6.4, -3.1, -0.9], "optB88-vdW": [0.37, 1.79, -5.3, -2.3, -0.1], "RPBE": [0.61, 1.88, -6.2, -3.0, -0.8], "bonds_at_the_saddle": "C–H 1.62 Å", "log10_prefactor": 13.5}, {"step": "CH3* → CH3(g)", "values": "as above"}]}, "the_precursor_alone": {"about": "One dose and purge of the precursor on the clean face at 400 °C, in rev-vdW-DF2's simulation.", "gases_given_off_less_taken_up_per_nm2": {"Cu(P(CH3)3)(acac)(g)": -7.1, "P(CH3)3(g)": 7.1, "H2(g)": 3.1, "CH2CHCHCCH2(g)": 2.5, "CH3CHO(g)": 1.6, "CH3C(O)CHCCH2(g)": 0.53, "CH3CCH(g)": 0.48}, "left_on_each_nm2": {"O*": 8.2, "Cu*": 1.9, "Al(acac)*": 1.9, "CHCC*": 1.2}, "one_of_its_routes": "13/5 CuAl(s) + Cu(P(CH3)3)(acac)(g) → 2/5 Cu9Al4(s) + Al(acac)* + P(CH3)3(g)", "steps": [{"step": "Cu(P(CH3)3)(acac)(g) → Cu(P(CH3)3)(acac)*", "values": "as above"}, {"step": "Cu(P(CH3)3)(acac)* → Cu(P(CH3)3)* + acac*", "values": "as above"}, {"step": "Cu(P(CH3)3)* → Cu* + P(CH3)3*", "values": "as above"}, {"step": "P(CH3)3* → P(CH3)3(g)", "values": "as above"}, {"step": "Cu* → Cu(s)", "values": "as above"}, {"step": "9/5 CuAl(s) → 1/5 Cu9Al4(s) + Al*", "times": "13/9", "values": "as above"}, {"step": "Al* + acac* → Al(acac)*", "values": "as above"}, {"step": "9/4 Cu(s) + Al* → 1/4 Cu9Al4(s)", "times": "4/9", "values": "as above"}]}, "by_thermodynamics": {"about": "Each reactant's most favourable overall reaction by itself or with the film, whatever its rate, among the calculated solids and this network's gases, by rev-vdW-DF2's free energy at 300 °C.", "Cu(P(CH3)3)(acac)": {"reaction": "73/5 CuAl(s) + Cu(P(CH3)3)(acac)(g) → 26/15 Cu9Al4(s) + 2/3 Al2O3(s) + 4/3 Al4C3(s) + AlP(s) + 4 CH4(g)", "electronic energy, and free energy at 200, 300 and 400 °C with each gas at 1 bar, in eV": {"rev-vdW-DF2": [-10.43, -11.94, -12.18, -12.42], "r²SCAN+rVV10": [-11.51, -13.02, -13.25, -13.5], "optB88-vdW": [-11.42, -12.92, -13.16, -13.41], "RPBE": [-7.88, -9.38, -9.62, -9.86]}, "agreement": "The functionals agree on the sign at 300 °C, where they differ by up to 3.63 eV, or 30% of its mean size."}, "Al(CH3)3": {"reaction": "Al(CH3)3(g) → 1/4 Al4C3(s) + 9/4 CH4(g)", "electronic energy, and free energy at 200, 300 and 400 °C with each gas at 1 bar, in eV": {"rev-vdW-DF2": [-1.58, -1.92, -1.98, -2.05], "r²SCAN+rVV10": [-1.71, -2.04, -2.11, -2.17], "optB88-vdW": [-1.54, -1.87, -1.94, -2.01], "RPBE": [-1.28, -1.62, -1.69, -1.75]}, "agreement": "The functionals agree on the sign at 300 °C, where they differ by up to 0.42 eV, or 22% of its mean size."}, "H2": "none"}, "decomposition_in_the_gas": {"method": "Single points in Gaussian bases in our DFT code, on PBE0-D3(BJ) structures, for the single steps that a search with the learned potential OrbMol-v2 found likeliest. Saddles have transition-state theory's rates, and bonds that break without one a ceiling, from rejoining at every collision. The rates are for 10 Pa of the vapour in 100 Pa of N2, and are forward ones alone, so less is lost where the products rejoin. Surfaces, chains and routes of several steps aren't counted, and can be far faster. Against 5 measured rates of silanes' and aluminium alkyls' eliminations at high pressure, the rates were off by a mean factor of 18.1 in ωB97M-V, 19.8 in PBE0-D3(BJ) and 86.0 in r²SCAN-D4. As free-energy barriers, in ωB97M-V, 8 differences between them of over 0.2 eV (0.68 on average) were 29% off, and 100% had the right sign. So ωB97M-V missed our pass mark (tenfold, with differences under 50% off and 85% right in sign). No transition metal's rate was checked, nor the slowing at low pressure. These rates aren't in the simulation.", "Cu(P(CH3)3)(acac)": {"fastest_at_400_°C": "Cu(P(CH3)3)(acac) → Cu(acac) + P(CH3)3", "log10 of a ceiling on the calculated channels' forward rate per second at 200, 300 and 400 °C": {"ωB97M-V": [-0.7, 2.6, 4.8], "PBE0-D3(BJ)": [-2.0, 1.4, 3.9], "r²SCAN-D4": [-4.5, -0.6, 2.1], "ωB97M(2)": [-3.0, 0.6, 3.1], "CCSD(T)": [-1.6, 1.8, 4.1]}}, "Al(CH3)3": {"fastest_at_400_°C": "Al(CH3)3 → Al(CH3)2 + CH3", "log10 of a ceiling on the calculated channels' forward rate per second at 200, 300 and 400 °C": {"ωB97M-V": [-21.6, -14.8, -9.9], "PBE0-D3(BJ)": [-18.9, -12.6, -8.1], "r²SCAN-D4": [-17.6, -11.4, -7.1], "ωB97M(2)": [-21.1, -14.3, -9.6], "CCSD(T)": [-20.3, -13.7, -9.0]}}, "H2": {"fastest_at_400_°C": "H2 → 2 H", "log10 of a ceiling on the calculated channels' forward rate per second at 200, 300 and 400 °C": {"ωB97M-V": [-39.8, -31.6, -25.8], "PBE0-D3(BJ)": [-38.0, -30.1, -24.5], "r²SCAN-D4": [-39.4, -31.3, -25.6], "ωB97M(2)": [-39.8, -31.6, -25.8], "CCSD(T)": [-40.2, -31.9, -26.1]}}}}, "simulated_growth": {"about": "Simulated every 25 °C. Growth is the metal's atoms a nm² in the last cycle, and counts from 0.15. It's unlimited, as in chemical vapour deposition, if it's over 30 or if a dose of the precursor by itself still deposits over a quarter as much after 200 to 1,900 s of it, on the shared steps, which lack any traps or routes that this cycle's add. That deposit may then still be changing, by tenfold or more. What one reactant deposits otherwise is named at about that share, and etching is a net loss of the metal. Such rates assume an endless supply of gas. Self-limited growth needn't be saturated, since the cycle may clear the residues that stop a reactant by itself. A window is where growth is self-limited, the metal's share of the deposit is within 9 at.% of the film's, the precursor doesn't go on depositing with its residues, and no foreign solid is named. One is named only if it's favoured at the end of every dose (in unlimited growth, of the precursor's), among the elements and the incomplete set of compounds, nearly all binary, that were calculated. The face also has to hold over one atom a nm² of each of its foreign elements, even if only in whole ligands, so a solid may be favoured within a window too. Of several, the one that gains most for each of its atoms is named, though another may be more stable. Where the cycles swing, and no solid passes that test in all of them, one that passes it in over half of them is named. All four functionals put every checked deposition from a halide, a carbonyl or RuO4 too far uphill, by about half of its enthalpy's mean size, so a lack of growth, or etching, may be false even where they agree.", "doubt": "Any metal from the precursor by itself grows at this compound face's rates, though it would soon cover the face, so such growth may be false. The precursor's carbon has no sink in the model's main runs, so any that stays shuts the face, and limits the growth by assumption. A lack of deposition by the precursor alone, or a window's upper end, is therefore no sign that it's stable. In the other limit, if its carbon can also become graphite with no barrier, which may be too easy, the precursor alone still stops up to 650 °C in rev-vdW-DF2. Other residues, or fragments that don't reach bare C, can still shut the face, so that is no sign of stability either. Near or below the simulated amounts of O*, DFT's layers rebuild the face or react, so their saturation is unsure, and a real face may go on reacting.", "rev-vdW-DF2": {"outcomes": {"50 to 200 °C": "no growth of CuAl, with solid Al2O3 favoured", "225 °C": "no growth of CuAl, with solid C favoured", "250 to 325 °C": "no growth of CuAl, with solid Al2O3 favoured", "350 °C": "growth, with solid Al2O3 favoured; the co-reactant by itself, from the clean face, goes on depositing its own metal", "375 to 450 °C": "growth, off the film's composition, with solid Al2O3 favoured; the co-reactant by itself, from the clean face, goes on depositing its own metal", "475 to 575 °C": "the cycles deposit an excess of the co-reactant's metal, off the film's composition, with solid Al2O3 favoured; the co-reactant by itself, from the clean face, goes on depositing its own metal", "600 to 650 °C": "the cycles deposit an excess of the co-reactant's metal, off the film's composition; the co-reactant by itself, from the clean face, goes on depositing its own metal"}, "°C": [100, 150, 200, 250, 300, 350, 400], "Cu in a cycle": [0, 0, 0, 0, 0.019, 0.92, 0.96], "Al in a cycle": [0, 0, 0, 0.0066, 0.031, 0.86, 3.3], "Cu from the precursor alone, with no sink for its carbon": [0, 0, 0, 0, 0, 0, 0.0051], "Cu from the precursor alone, if its residues can form solids, and its carbon graphite, with no barrier": [0, 0, 0, 0, 0, 0, 0.0064], "atoms from Al(CH3)3 alone, in one dose after a long exposure of the clean face": [0, 0, 0, -0.037, 0.027, 0.36, 3.6], "still_changing_in_the_last_cycle": "250, 300, 350 to 400 and 475 to 500 °C", "earlier_cycles_that_did_grow_where_the_last_doesn't,_if_ten_or_more": {"275 °C": 17, "300 °C": 15, "325 °C": 22}, "where_the_layer_swings_from_cycle_to_cycle_so_that_the_last_ones'_mean_is_given": "525 to 550 °C", "C left in broken ligands by its first dose": [11, 11, 10, 9.6, 4.0, 3.9, 3.6], "at_325_°C_where_the_cycles_give_no_growth": {"left_on_each_nm2": {"O*": 11, "Al*": 4.8}, "most_limiting_step": "Cu(P(CH3)3)(acac)* → Cu(P(CH3)3)* + acac*, in the dose and purge of Cu(P(CH3)3)(acac). Its barrier on the bare face is 0.29 eV. Made ten times faster both ways, it raises the growth a few cycles later from 0.024 to 0.18, the most of 7 tried that pile up no residue. Over the last 20 of 200 more cycles the mean growth is 0.094 with that haste, and 0.019 without."}}, "r²SCAN+rVV10": {"outcomes": {"50 to 225 °C": "no growth of CuAl, with solid Al2O3 favoured", "250 °C": "self-limited growth, off the film's composition, with solid Al2O3 favoured", "275 °C": "self-limited growth, with solid Al2O3 favoured", "300 °C": "growth, off the film's composition, with solid Al2O3 favoured; the co-reactant by itself, from the clean face, goes on depositing its own metal", "325 to 450 °C": "the cycles deposit an excess of the co-reactant's metal, with solid Al2O3 favoured; the co-reactant by itself, from the clean face, goes on depositing its own metal", "475 to 650 °C": "the cycles deposit an excess of the co-reactant's metal, off the film's composition, with solid Al2O3 favoured; the co-reactant by itself, from the clean face, goes on depositing its own metal"}, "°C": [100, 150, 200, 250, 300, 350, 400], "Cu in a cycle": [0, 0, 0.04, 0.34, 0.41, 0, 0], "Al in a cycle": [0, 0, 0.018, 0.16, 0.68, 8.7, 69], "Cu from the precursor alone, with no sink for its carbon": [0, 0, 0, 0, 0.0054, 0, 0], "Cu from the precursor alone, if its residues can form solids, and its carbon graphite, with no barrier": [0, 0, 0, 0, 0.0055, 0, 0], "atoms from Al(CH3)3 alone, in one dose after a long exposure of the clean face": [0, 0, 0, 0.04, 0.76, 8.7, 69], "still_changing_in_the_last_cycle": "50 and 275 to 325 °C", "earlier_cycles_that_did_grow_where_the_last_doesn't,_if_ten_or_more": {"50 °C": 16, "75 °C": 11, "225 °C": 46}, "C left in broken ligands by its first dose": [3.7, 14, 13, 12, 11, 5.0, 3.4], "at_225_°C_where_the_cycles_give_no_growth": {"left_on_each_nm2": {"O*": 5.6, "CH3C(CH)O*": 1.6, "Al(acac)(CH3)*": 0.65, "CH3C(O)CHC(CH2)O*": 0.5}, "most_limiting_step": "CH3* → CH3(g), in the dose and purge of Al(CH3)3. Its barrier on the bare face is 2.31 eV. Made ten times faster both ways, it raises the growth a few cycles later from 0.14 to 0.55, the most of 15 tried that pile up no residue. Over the last 20 of 200 more cycles the mean growth is 0.55 with that haste, and 0.11 without."}}, "optB88-vdW": {"outcomes": {"50 to 225 °C": "no growth of CuAl, with solid Al2O3 favoured", "250 °C": "no growth of CuAl, with solid C favoured", "275 to 325 °C": "no growth of CuAl, with solid Al2O3 favoured", "350 to 375 °C": "no growth of CuAl, with solid Al2O3 favoured; the co-reactant by itself, from the clean face, goes on depositing its own metal", "400 °C": "the cycles deposit an excess of the co-reactant's metal, with solid Al2O3 favoured; the co-reactant by itself, from the clean face, goes on depositing its own metal", "425 to 450 °C": "growth, off the film's composition, with solid Al2O3 favoured; the co-reactant by itself, from the clean face, goes on depositing its own metal", "475 to 625 °C": "the cycles deposit an excess of the co-reactant's metal, off the film's composition, with solid Al2O3 favoured; the co-reactant by itself, from the clean face, goes on depositing its own metal", "650 °C": "the cycles deposit an excess of the co-reactant's metal, off the film's composition; the co-reactant by itself, from the clean face, goes on depositing its own metal"}, "°C": [100, 150, 200, 250, 300, 350, 400], "Cu in a cycle": [0, 0, 0, 0.041, 0.0084, 0, 0], "Al in a cycle": [0, 0, 0, 0.02, 0.017, 0.28, 2.9], "Cu from the precursor alone, with no sink for its carbon": [0, 0, 0, 0, 0, 0, 0], "Cu from the precursor alone, if its residues can form solids, and its carbon graphite, with no barrier": [0, 0, 0, 0, 0, 0, 0], "atoms from Al(CH3)3 alone, in one dose after a long exposure of the clean face": [0, 0, 0, -0.023, 0, 0.28, 2.8], "still_changing_in_the_last_cycle": "250, 300 to 450 and 525 °C", "earlier_cycles_that_did_grow_where_the_last_doesn't,_if_ten_or_more": {"275 °C": 26, "300 °C": 14, "325 °C": 17, "350 °C": 40, "375 °C": 80}, "where_the_layer_swings_from_cycle_to_cycle_so_that_the_last_ones'_mean_is_given": "550 to 575 °C", "C left in broken ligands by its first dose": [11, 9.8, 9.7, 8.4, 4.6, 3.7, 3.6], "at_375_°C_where_the_cycles_give_no_growth": {"left_on_each_nm2": {"O*": 11, "Al*": 11}, "most_limiting_step": "Cu(P(CH3)3)(acac)* → Cu(P(CH3)3)* + acac*, in the dose and purge of Cu(P(CH3)3)(acac). Its barrier on the bare face is 0.24 eV. Made ten times faster both ways, it raises the growth a few cycles later from 0.00038 to 0.0018, the most of 25 tried that pile up no residue. Over the last 20 of 200 more cycles the mean growth is 0.0011 with that haste, and 0.00024 without."}}, "RPBE": {"outcomes": {"50 °C": "no growth of CuAl, with solid Al2O3 favoured", "75 to 100 °C": "no growth of CuAl, with solid C favoured", "125 to 275 °C": "no growth of CuAl, with solid Al2O3 favoured", "300 to 325 °C": "no growth of CuAl, with solid Al2O3 favoured; the co-reactant by itself, from the clean face, goes on depositing its own metal", "350 to 550 °C": "the cycles deposit an excess of the co-reactant's metal, with solid Al2O3 favoured; the co-reactant by itself, from the clean face, goes on depositing its own metal", "575 °C": "the cycles deposit an excess of the co-reactant's metal, off the film's composition, with solid Al2O3 favoured; the co-reactant by itself, from the clean face, goes on depositing its own metal", "600 to 650 °C": "the cycles deposit an excess of the co-reactant's metal, off the film's composition; the co-reactant by itself, from the clean face, goes on depositing its own metal"}, "°C": [100, 150, 200, 250, 300, 350, 400], "Cu in a cycle": [0, 0, 0, 0.015, 0, 0, 0], "Al in a cycle": [0, 0, 0, 0.027, 0.28, 2.6, 8.3], "Cu from the precursor alone, with no sink for its carbon": [0, 0, 0, 0, 0, 0, 0], "Cu from the precursor alone, if its residues can form solids, and its carbon graphite, with no barrier": [0, 0, 0, 0, 0, 0, 0], "atoms from Al(CH3)3 alone, in one dose after a long exposure of the clean face": [0, 0, 0, 0.013, 0.27, 3.4, 28], "still_changing_in_the_last_cycle": "50 and 125 °C", "C left in broken ligands by its first dose": [5.4, 9.0, 8.8, 8.0, 7.1, 1.2, 1.9], "at_325_°C_where_the_cycles_give_no_growth": {"left_on_each_nm2": {"O*": 8.2, "Al*": 6.5}, "most_limiting_step": "Cu(P(CH3)3)(acac)* → Cu(P(CH3)3)* + acac*, in the dose and purge of Cu(P(CH3)3)(acac). Its barrier on the bare face is 0.07 eV. Made ten times faster both ways, it raises the growth a few cycles later from 8.9e-05 to 0.00071, the most of 22 tried that pile up no residue. Over the last 20 of 200 more cycles the mean growth is 0.00012 with that haste, and 5.3e-05 without."}}, "rev-vdW-DF2, if every adsorbate crowds every other": {"50 to 325 °C": "no growth of CuAl, with solid Al2O3 favoured", "350 to 650 °C": "no growth of CuAl, with solid Al2O3 favoured; the co-reactant by itself, from the clean face, goes on depositing its own metal"}}, "one_simulated_cycle": {"about": "Cycle 100 of rev-vdW-DF2's simulation at 350 °C, on each nm². Only the largest amounts are given.", "doses": [{"dose": "Cu(P(CH3)3)(acac)", "gases_given_off_less_taken_up": {"P(CH3)3(g)": 0.92, "Cu(P(CH3)3)(acac)(g)": -0.92}, "left_after_its_purge": {"O*": 10, "Al(acac)*": 0.9, "Al*": 0.52, "Cu*": 0.25}, "change_in_solids": {"CuAl(s)": -2.0, "Cu9Al4(s)": 0.31}}, {"dose": "Al(CH3)3", "gases_given_off_less_taken_up": {"CH3(g)": 3.5, "Al(CH3)3(g)": -1.8, "Al(acac)(CH3)2(g)": 0.91, "AlH(CH3)2(g)": 0.014}, "left_after_its_purge": {"O*": 10, "Al*": 0.71, "Cu*": 0.18}, "change_in_solids": {"CuAl(s)": 2.7, "Cu9Al4(s)": -0.3}}, {"dose": "H2", "gases_given_off_less_taken_up": {}, "left_after_its_purge": {"O*": 10, "Al*": 0.71, "Cu*": 0.18}, "change_in_solids": {}}], "atoms_still_piling_up_in_each_cycle": {"O": 0.0089, "Al": 0.0053}}, "simulated_window_up_to_400_°C": {"rev-vdW-DF2": "none", "r²SCAN+rVV10": "none", "optB88-vdW": "none", "RPBE": "none", "agreement": "No functional has one.", "rev-vdW-DF2, if every adsorbate crowds every other": "none", "self-limited growth, without the window's other conditions": {"rev-vdW-DF2": "none", "r²SCAN+rVV10": "250 to 275 °C", "optB88-vdW": "none", "RPBE": "none"}}}